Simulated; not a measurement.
{"formula": "Cu6MgOF11", "space_group": "P1", "property": "electric field gradients and quadrupole couplings", "method": {"name": "r²SCAN+U (U = 3 eV on Cu)", "program": "dft", "known_error": "In our tests on 74 crystals, none a known magnet or with a U, 83 quadrupole couplings lay typically 10% from the measured ones, but small ones can be far off, and in four salts with nearly degenerate d orbitals Fe's Mössbauer splittings were mostly 1.6 to 3 times too large."}, "notes": ["The gradients are for atoms at rest. Vzz is the tensor's principal value of largest size. A coupling is the size of eQVzz/h, for the isotope's tabulated quadrupole moment Q (Stone, IAEA, INDC(NDS)-0833, 2021). A site's number counts its element's sites in the structure's order.", "The gradients are those of the magnetic state, whose order, uneven filling of the orbitals or slight distortion can give a site a gradient or an asymmetry that the structure's symmetry forbids. Where it makes a site's atoms differ, the largest is given. An NQR line leaves out the hyperfine field of that order, which would split it.", "The remaining notes are on the crystal's structure and ground state.", "In our tests on five chlorides and bromides, the gap in r²SCAN with a U was up to 1.5 eV too narrow. We have tested no fluoride, whose gap may be several eV too narrow.", "r²SCAN+U can choose the wrong magnetic order, or give one to a crystal that really has none."], "caution": "Some of these results are doubtful; see the notes after them.", "structure": {"cell": {"a": 5.128, "b": 5.589, "c": 7.836, "alpha": 91.27, "beta": 98.39, "gamma": 98.87}, "sites": [["Cu", "1a", 0, 0, 0], ["Cu", "1a", -0.0389, 0.7163, 0.4311], ["Cu", "1a", 0.2558, 0.354, 0.5172], ["Cu", "1a", 0.4256, 0.8612, 0.7418], ["Cu", "1a", 0.4664, 0.5677, 0.0876], ["Cu", "1a", 0.8966, 0.3988, 0.7506], ["Mg", "1a", 0.5645, 0.0479, 0.308], ["O", "1a", 0.1437, 0.6123, 0.6419], ["F", "1a", 0.1374, 0.3922, 0.9691], ["F", "1a", 0.2156, 0.0785, 0.3575], ["F", "1a", 0.2139, 0.1145, 0.6872], ["F", "1a", 0.3322, 0.8702, 1.0698], ["F", "1a", 0.2217, 0.5659, 0.3276], ["F", "1a", 0.6438, 0.6378, 0.8462], ["F", "1a", 0.6782, 0.8574, 0.5081], ["F", "1a", 0.6422, 0.3122, 0.1667], ["F", "1a", 0.6837, 0.3285, 0.5157], ["F", "1a", 0.7037, 0.1172, 0.8411], ["F", "1a", 0.7776, 0.8054, 0.2094]], "relaxed_in": "r²SCAN+U (U = 3 eV on Cu)", "starting_structure": "a calculated one from the Materials Project"}, "values": {"sites": {"Cu1": {"Vzz_1e21_V_per_m2": 5.03, "asymmetry": 0.94, "Vzz_axis": "at 81° to its shortest bond (to F)", "isotope": "63Cu", "quadrupole_coupling_size_MHz": 26.8, "highest_NQR_line_MHz": 15.2}, "Cu2": {"Vzz_1e21_V_per_m2": -17.5, "asymmetry": 0.19, "Vzz_axis": "at 88° to its shortest bond (to F)", "isotope": "63Cu", "quadrupole_coupling_size_MHz": 93.0, "highest_NQR_line_MHz": 46.8}, "Cu3": {"Vzz_1e21_V_per_m2": -17.9, "asymmetry": 0.27, "Vzz_axis": "at 84° to its shortest bond (to F)", "isotope": "63Cu", "quadrupole_coupling_size_MHz": 95.5, "highest_NQR_line_MHz": 48.3}, "Cu4": {"Vzz_1e21_V_per_m2": -16.6, "asymmetry": 0.1, "Vzz_axis": "at 89° to its shortest bond (to O)", "isotope": "63Cu", "quadrupole_coupling_size_MHz": 88.4, "highest_NQR_line_MHz": 44.3}, "Cu5": {"Vzz_1e21_V_per_m2": -21.7, "asymmetry": 0.31, "Vzz_axis": "at 85° to its shortest bond (to F)", "isotope": "63Cu", "quadrupole_coupling_size_MHz": 116, "highest_NQR_line_MHz": 58.7}, "Cu6": {"Vzz_1e21_V_per_m2": -21.1, "asymmetry": 0.4, "Vzz_axis": "at 82° to its shortest bond (to O)", "isotope": "63Cu", "quadrupole_coupling_size_MHz": 113, "highest_NQR_line_MHz": 57.8}, "Mg": {"Vzz_1e21_V_per_m2": 2.0, "asymmetry": 0.82, "isotope": "25Mg", "quadrupole_coupling_size_MHz": 9.63, "highest_NQR_line_MHz": 2.62}, "O": {"Vzz_1e21_V_per_m2": 2.62, "asymmetry": 0.43, "isotope": "17O", "quadrupole_coupling_size_MHz": 1.62, "highest_NQR_line_MHz": 0.471}, "F1": {"Vzz_1e21_V_per_m2": 10.8, "asymmetry": 0.79}, "F2": {"Vzz_1e21_V_per_m2": 5.36, "asymmetry": 0.86}, "F3": {"Vzz_1e21_V_per_m2": 11.9, "asymmetry": 0.65}, "F4": {"Vzz_1e21_V_per_m2": 9.38, "asymmetry": 0.64}, "F5": {"Vzz_1e21_V_per_m2": -9.52, "asymmetry": 0.19}, "F6": {"Vzz_1e21_V_per_m2": 7.49, "asymmetry": 0.73}, "F7": {"Vzz_1e21_V_per_m2": 8.35, "asymmetry": 0.75}, "F8": {"Vzz_1e21_V_per_m2": 10.4, "asymmetry": 0.24}, "F9": {"Vzz_1e21_V_per_m2": 6.58, "asymmetry": 0.78}, "F10": {"Vzz_1e21_V_per_m2": -9.62, "asymmetry": 0.82}, "F11": {"Vzz_1e21_V_per_m2": -4.32, "asymmetry": 0.93}}}, "ground_state": {"method": "r²SCAN+U", "program": "dft", "energy_above_hull_meV_per_atom": 95, "magnetic_order": "antiferromagnetic", "kind_of_order_is_decided_in_this_method": false}, "notes_on_the_results": {"notes": ["By Löwdin's projections, Cu3's d orbitals hold 9.22 electrons, and dxy + dx²−y² − (dxz + dyz)/2 − dz² is −0.71, with z along the axis of Vzz; Cu5's d orbitals hold 9.18 electrons, and dxy + dx²−y² − (dxz + dyz)/2 − dz² is −0.74, with z along the axis of Vzz; Cu6's d orbitals hold 9.20 electrons, and dxy + dx²−y² − (dxz + dyz)/2 − dz² is −0.71, with z along the axis of Vzz. These counts move charge from anions to cations, so they compare only between sites with like neighbours, and to about 0.03 electron. A positive imbalance makes Vzz more positive, but uneven p orbitals, which aren't counted, often outweigh it.", "Where the asymmetry is near 1, Vzz's sign and axis say little.", "The remaining notes are on the crystal's structure and ground state.", "The crystal's relaxation moved far from the starting structure.", "Another structure of this formula, one from the Materials Project in space group P1 too but with its atoms arranged differently, lies 10 meV per atom below the crystal.", "The magnetic order is undecided, since the lowest states are too close to rank with confidence.", "The gap depends on the order: in r²SCAN+U and on the same k-points, another state, with a net moment of 3.0 μB per formula unit, has a gap that is 0.17 eV narrower.", "The electrons with a U may settle in several states, and this is the lowest that a search found in this cell."]}, "run_times": {"this_property": ["r²SCAN+U single point with electric field gradients (38 atoms, 96 k-points, spin-polarised): 3.4 min on 16 vCPUs (Intel Xeon).", "r²SCAN+U single point (38 atoms, 96 k-points, spin-polarised): 94 s on 16 vCPUs (AMD EPYC).", "Together these used 80 vCPU-minutes."]}}